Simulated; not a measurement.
{"formula": "K2RaNb2O7", "space_group": "I4/mmm", "property": "electric field gradients and quadrupole couplings", "method": {"name": "r²SCAN", "program": "dft", "known_error": "In our tests on 74 crystals, 83 quadrupole couplings of various elements lay typically 10% from the measured ones, and within 25% four times in five, though small ones can be far off."}, "notes": ["The gradients are for atoms at rest. Vzz is the tensor's principal value of largest size. A coupling is the size of eQVzz/h, for the isotope's tabulated quadrupole moment Q (Stone, IAEA, INDC(NDS)-0833, 2021). A site's number counts its element's sites in the structure's order.", "We haven't compared a gradient at Ra with measurement, so the known error doesn't cover it.", "The values leave out spin–orbit coupling.", "The remaining notes are on the crystal's structure and ground state.", "Nearly all the compounds of Ra from which the hull is built are copies of like elements' compounds, so a missing competing phase is likelier than usual.", "The gap in r²SCAN is typically 20 to 30% too narrow, by our tests.", "With spin–orbit coupling a gap in r²SCAN is usually too narrow, so it needn't be nearer the real one than the gap without."], "caution": "Some of these results are doubtful; see the notes after them.", "values": {"sites": {"K": {"Vzz_1e21_V_per_m2": -0.52, "asymmetry": 0.0, "isotope": "39K", "quadrupole_coupling_size_MHz": 0.763, "highest_NQR_line_MHz": 0.382}, "Ra": {"Vzz_1e21_V_per_m2": 8.1, "asymmetry": 0.0}, "Nb": {"Vzz_1e21_V_per_m2": -5.06, "asymmetry": 0.0, "Vzz_axis": "along c (towards a neighbouring O)", "isotope": "93Nb", "quadrupole_coupling_size_MHz": 39.2, "highest_NQR_line_MHz": 6.53}, "O1": {"Vzz_1e21_V_per_m2": 2.63, "asymmetry": 0.0, "isotope": "17O", "quadrupole_coupling_size_MHz": 1.63, "highest_NQR_line_MHz": 0.488}, "O2": {"Vzz_1e21_V_per_m2": -2.59, "asymmetry": 0.0, "isotope": "17O", "quadrupole_coupling_size_MHz": 1.6, "highest_NQR_line_MHz": 0.481}, "O3": {"Vzz_1e21_V_per_m2": -2.69, "asymmetry": 0.98, "isotope": "17O", "quadrupole_coupling_size_MHz": 1.66, "highest_NQR_line_MHz": 0.441}}}, "structure": {"cell": {"a": 4.046, "c": 22.003}, "sites": [["K", "4e", 0, 0, 0.192], ["Ra", "2a", 0, 0, 0], ["Nb", "4e", 0, 0, 0.399], ["O", "2b", 0, 0, 0.5], ["O", "4e", 0, 0, 0.316], ["O", "8g", 0, 0.5, 0.0945]], "relaxed_in": "r²SCAN", "starting_structure": "a guess, made by putting other elements into another crystal's structure, with its cell estimated from like compounds, by learned potentials and a fit to DFT's volumes"}, "ground_state": {"method": "r²SCAN", "program": "dft", "energy_above_hull_meV_per_atom": 0, "magnetic_order": "none"}, "notes_on_the_results": {"notes": ["By Löwdin's projections, Nb's d orbitals hold 3.09 electrons, and dxy + dx²−y² − (dxz + dyz)/2 − dz² is −0.15, with z along the axis of Vzz. These counts move charge from anions to cations, so they compare only between sites with like neighbours, and to about 0.03 electron. A positive imbalance makes Vzz more positive, but uneven p orbitals, which aren't counted, often outweigh it.", "Where the asymmetry is near 1, Vzz's sign and axis say little."]}, "run_times": {"this_property": ["r²SCAN single point with electric field gradients (12 atoms, 243 k-points): 18 s on 4 vCPUs (Intel Xeon).", "r²SCAN single point (12 atoms, 243 k-points): 25 s on 4 vCPUs (Intel Xeon).", "Together these used 2.9 vCPU-minutes."]}}